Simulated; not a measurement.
{"formula": "ZnBe2Se3", "space_group": "Cc", "property": "Seebeck coefficient against doping and temperature", "of": {"carriers": "electrons"}, "method": {"name": "Boltzmann equation at a constant relaxation time, on r²SCAN's bands with spin–orbit coupling", "program": "The DFT code and BoltzTraP2 26.3.1"}, "notes": ["BoltzTraP2 interpolated the bands from 533 k-points that symmetry leaves distinct, and misses further points near the edges by about 1 meV.", "Each mass is that of one parabolic band with as many electrons and the same conductivity or Seebeck coefficient.", "The values without an axis are for grains of all orientations side by side. In so low a symmetry the axes are the conductivity's principal ones, which are found anew at each doping and temperature.", "While one sign of carrier conducts, the coefficient depends on how the relaxation time changes with energy, and not on its length. The second set of values has scattering in proportion to the density of states, which in doped crystals missed measurements by more, nearly always falling short, and sometimes had the wrong sign.", "Doping only moves the Fermi level in the static crystal's bands, which is crude at 10²¹ per cm³. Phonon drag and polarons are left out, and whether the crystal can be so doped or so heated isn't calculated.", "The remaining notes are on the crystal's structure and ground state.", "The gap in r²SCAN is typically 20 to 30% too narrow, by our tests."], "caution": "Some of these results are doubtful; see the notes after them.", "structure": {"cell": {"a": 6.517, "b": 11.322, "c": 6.505, "beta": 109.1}, "sites": [["Zn", "4a", 0, 0.0863, 0], ["Be", "4a", -0.0002, 0.4167, 0.0014], ["Be", "4a", 0.002, 0.2543, 0.502], ["Se", "4a", 0.1047, 0.4183, 0.3682], ["Se", "4a", 0.1349, 0.2621, 0.8701], ["Se", "4a", 0.1394, 0.0951, 0.3934]], "relaxed_in": "r²SCAN", "starting_structure": "a calculated one from the Alexandria database"}, "values": {"net_doping_per_cm3": [1e+18, 1e+19, 1e+20, 1e+21], "seebeck_coefficient_microvolt_per_K": {"300 K": [-408, -225, -106, -29], "600 K": [-543, -349, -179, -57], "900 K": [-613, -416, -231, -84]}, "seebeck_coefficient_with_scattering_by_density_of_states_microvolt_per_K": {"300 K": [-327, -143, -46, -9], "600 K": [-438, -246, -100, -21], "900 K": [-513, -318, -148, -35]}, "seebeck_coefficient_by_axis_microvolt_per_K": {"best conducting": {"300 K": [-401, -217, -98, -32], "600 K": [-530, -337, -170, -61], "900 K": [-601, -404, -220, -91]}, "second": {"300 K": [-401, -217, -100, -24], "600 K": [-533, -340, -176, -49], "900 K": [-611, -415, -233, -75]}, "third": {"300 K": [-444, -265, -127, -31], "600 K": [-581, -385, -197, -60], "900 K": [-635, -437, -242, -86]}}, "conductivity_over_relaxation_time_1e18_per_ohm_m_s": {"300 K": [0.073, 0.72, 6.9, 58], "600 K": [0.069, 0.69, 6.7, 56], "900 K": [0.065, 0.65, 6.4, 54]}, "conductivity_over_relaxation_time_by_axis_1e18_per_ohm_m_s": {"best conducting": {"300 K": [0.099, 0.97, 8.3, 62], "600 K": [0.086, 0.85, 7.8, 61], "900 K": [0.077, 0.76, 7.3, 59]}, "second": {"300 K": [0.085, 0.83, 7.2, 61], "600 K": [0.074, 0.73, 6.8, 58], "900 K": [0.068, 0.68, 6.6, 55]}, "third": {"300 K": [0.035, 0.37, 5.2, 50], "600 K": [0.047, 0.48, 5.3, 49], "900 K": [0.051, 0.51, 5.3, 47]}}, "fermi_level_above_the_conduction_band_bottom_eV": {"300 K": [-0.05, 0.02, 0.13, 0.41], "600 K": [-0.17, -0.05, 0.1, 0.4], "900 K": [-0.33, -0.14, 0.06, 0.39]}, "conductivity_mass_in_electron_masses": {"300 K": [0.39, 0.39, 0.41, 0.49], "600 K": [0.41, 0.41, 0.42, 0.5], "900 K": [0.43, 0.43, 0.44, 0.52]}, "seebeck_mass_in_electron_masses": {"300 K": [0.51, 0.55, 0.83, 0.96], "600 K": [0.73, 0.75, 0.86, 0.96], "900 K": [0.84, 0.85, 0.9, 0.98]}, "highest_power_factor_over_relaxation_time_1e10_W_per_m_K2_s": {"300 K": 7.9, "600 K": 24, "900 K": 44}, "doping_at_that_power_factor_per_cm3": {"300 K": 1e+20, "600 K": 3e+20, "900 K": 4e+20}, "seebeck_coefficient_at_that_power_factor_microvolt_per_K": {"300 K": -91, "600 K": -118, "900 K": -133}, "with_a_coefficient_of_at_least_100_microvolt_per_K": {"highest_power_factor_over_relaxation_time_1e10_W_per_m_K2_s": {"300 K": 7.8}, "doping_at_that_power_factor_per_cm3": {"300 K": 1e+20}, "seebeck_coefficient_at_that_power_factor_microvolt_per_K": {"300 K": -101}}, "gap_of_these_bands_eV": 3.0}, "ground_state": {"method": "r²SCAN", "program": "dft", "energy_above_hull_meV_per_atom": 14, "magnetic_order": "none"}, "notes_on_the_results": {"notes": ["The bands have a gap of 3.00 eV, against a gap of 3.12 eV without spin–orbit coupling.", "Within 0.3 eV of their bottom, the conduction bands have minima at the zone-boundary point k = (0, 1, 0) (one valley) and at the zone-boundary point k = (0.5, 0.5, −0.5) (2 valleys, 0.09 eV higher). Here k is in the reciprocal axes of the conventional cell. Valleys with a barrier of under 15 meV between them count as one.", "The highest power factor is sought among the dopings of 10¹⁷ to 10²¹ per cm³ that give the coefficient the carriers' own sign, and leave the Fermi level within 0.5 eV of the gap. At 300 K its coefficient is under 100 μV/K in size, so the carriers' own conduction of heat would leave a poor thermoelectric."], "on_the_method": {"known_error": "In our only tests with gaps over 1 eV in r²SCAN, on three oxides and TiCoSb, whose gaps reach 2.2 eV, it fell short of all 14 measured coefficients, typically by a third."}}, "run_times": {"this_property": ["r²SCAN+SOC single point with band energies, 3 runs (12 atoms, 36 k-points): from 40 s (bands at 63 k-points) to 2.4 min (bands at 249 k-points) on 16 vCPUs (AMD EPYC), summing to 5.0 min.", "BoltzTraP2, band interpolation and Boltzmann transport (12 atoms, 18 bands, 533 irreducible k-points): 7 s on 4 vCPUs (AMD EPYC).", "BoltzTraP2, band interpolation and search for valleys (12 atoms, 18 bands, 533 irreducible k-points): 4 s on 4 vCPUs (AMD EPYC).", "Together these used 81 vCPU-minutes."]}}